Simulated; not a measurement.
{"material": "amorphous Hf₄₈Y₂₀Al₁₇La₁₅ oxynitride with 50% N", "nominal_atomic_percent": {"Al": 7.11, "Hf": 20.07, "La": 6.27, "N": 29.1, "O": 29.1, "Y": 8.36}, "how_its_cells_were_made": "The learned potential PET-MAD-S 1.6 cooled 6 melts of about 99 atoms (starting temperature 4500 K) at 98 to 300 K/ps, with its pressure corrected to DFT's, to 45% of their starting temperature, and then to 300 K in a few ps. VASP, in r²SCAN+rVV10 without spin, then relaxed each glass's atoms and volume at 0 K. Springs kept the hot anions from pairing. So fast a quench leaves more disorder than a real glass has, and the composition may really crystallise or unmix.", "cell": "Number 6 of 6. One cell's values scatter about the glass's.", "atoms_in_the_cell": {"Al": 7, "Hf": 20, "La": 6, "N": 29, "O": 28, "Y": 8}, "structure": {"method": "A learned potential's quench, last relaxed in r²SCAN+rVV10 by our DFT code.", "cubic_cell_side_angstrom": 11.088, "positions_angstrom": {"Al": [[2.93, 9.89, 3.06], [1.33, 3.44, 4.8], [9.47, 5.31, 6.02], [10.26, 2.48, 6.28], [6.58, 5.09, 3.79], [1.9, 3.83, 7.93], [3.7, 0.95, 4.44]], "Hf": [[8.75, 7.11, 1.02], [3.93, 0.16, 0.68], [1.61, 1.7, 10.23], [9.8, 8.57, 6.88], [8.91, 7.26, 4.04], [9.77, 0.7, 9.02], [3.85, 6.67, 3.74], [8.23, 9.1, 9.56], [10.63, 6.87, 9.52], [5.2, 8.19, 10.36], [1.18, 6.4, 6.48], [3.95, 4.13, 5.61], [3.56, 9.39, 5.98], [0.93, 0.15, 5.94], [4.71, 4.34, 8.98], [6.9, 1.91, 10.06], [10.24, 3.77, 9.18], [2.56, 8.06, 0.78], [7.67, 5.7, 9.33], [5.8, 5.36, 1.0]], "La": [[6.99, 10.75, 6.47], [9.54, 3.59, 1.5], [7.1, 3.24, 6.48], [6.12, 9.26, 2.85], [2.47, 4.28, 0.82], [6.03, 2.17, 2.65]], "N": [[6.93, 6.91, 10.91], [6.38, 3.9, 10.09], [9.7, 6.01, 2.48], [5.68, 6.47, 2.8], [10.52, 6.85, 5.4], [2.21, 10.85, 4.47], [4.2, 0.26, 2.77], [9.82, 8.26, 10.81], [2.96, 3.12, 9.3], [2.49, 1.74, 0.9], [0.28, 0.08, 10.09], [2.51, 6.49, 2.15], [3.27, 8.46, 9.8], [0.4, 8.0, 7.97], [8.44, 8.54, 2.44], [8.62, 7.31, 8.26], [9.42, 5.33, 10.4], [3.87, 8.65, 4.02], [5.72, 3.61, 4.54], [0.63, 5.21, 8.2], [8.69, 1.62, 6.01], [7.88, 5.66, 5.03], [4.59, 9.08, 0.95], [8.87, 2.37, 9.89], [2.39, 10.71, 7.22], [11.03, 2.15, 7.96], [2.17, 5.27, 4.89], [9.0, 10.14, 7.97], [1.8, 9.75, 1.57]], "O": [[8.88, 4.54, 7.56], [5.38, 8.98, 6.58], [4.22, 5.85, 10.44], [0.79, 3.66, 2.89], [1.26, 6.81, 10.7], [5.71, 1.06, 0.4], [8.61, 10.82, 10.6], [6.26, 1.27, 8.31], [3.18, 0.32, 9.8], [7.23, 4.46, 2.08], [4.86, 5.99, 5.42], [6.28, 9.41, 9.31], [10.54, 0.66, 2.28], [8.31, 2.12, 2.66], [4.64, 0.5, 5.85], [2.98, 2.57, 4.18], [2.68, 7.74, 6.64], [10.55, 10.02, 5.53], [0.4, 3.32, 10.78], [3.21, 5.14, 7.51], [10.7, 4.1, 5.57], [7.03, 11.04, 4.08], [2.21, 2.96, 6.44], [4.89, 3.24, 7.22], [4.57, 3.9, 1.47], [5.98, 5.78, 8.11], [0.28, 1.83, 4.92], [8.07, 8.5, 5.55]], "Y": [[1.67, 9.75, 9.01], [0.67, 5.86, 3.28], [10.43, 10.18, 0.83], [3.94, 1.26, 7.89], [6.49, 7.1, 6.46], [9.1, 0.6, 3.97], [2.61, 6.65, 8.97], [1.39, 1.34, 2.74]]}}, "density": {"method": "The volume that VASP's r²SCAN+rVV10 gave after the learned potential's quench.", "known_error": "It was 4% from the measured density (root mean square) in 45 oxide glasses and dense films.", "g_per_cm3": 7.5}, "thermal_conductivity": {"method": "Calculated by the harmonic theory of Allen and Feldman, in r²SCAN+rVV10 without spin, by our plane-wave PAW DFT code. That relaxed the cell's atoms again at its volume, to 0.003 eV/Å, and found its force constants by perturbation theory, at 500 eV and Γ. They were interpolated to 4×4×4 wavevectors, with the long-ranged forces of the Born charges. A mode's diffusivity sums its couplings to the others by the heat flux, and we gave that sum's delta function a Gaussian's standard deviation of 1.1 meV, which is four spacings of the lower half of the modes. The modes have Bose–Einstein statistics, and the structure is frozen at every temperature. Anharmonicity, the long free paths of sound waves, any electrons' heat and a film's interfaces are left out.", "known_error": "It usually reads low, and it failed its check on films. For about 55 bulk oxide glasses at room temperature, it gave a median 0.8 of the measured value, and 0.65 to 1.1 for eight in ten. About a quarter of those were measured as diffusivities, which we multiplied by our own heat capacities. For 19 oxide and nitride films the median was 0.8 too, but that range was 0.5 to 1.6, and it predicted the changes between one laboratory's films no better than assuming none. In–Zn and In–Ga–Zn oxides read 0.45 to 0.75, and no oxide of Hf or Zr could be checked. Other temperatures are nearly unchecked, and the cold values can be much lower still, as Si₃N₄'s was at 100 K.", "at_300_k_w_per_m_k": 0.741, "along_x_y_and_z_at_300_k_w_per_m_k": [0.769, 0.702, 0.751], "by_temperature_w_per_m_k": {"100 K": 0.394, "150 K": 0.521, "200 K": 0.618, "250 K": 0.689, "300 K": 0.741, "400 K": 0.806, "500 K": 0.842, "600 K": 0.864}}, "dielectric_response": {"method": "Perturbation theory in r²SCAN+rVV10 by our DFT code, on a shifted 2×2×2 mesh, with the ions' part from the harmonic modes at Γ. One soft mode can dominate that part in a cell.", "known_error": "These weren't themselves checked against measurements. In 356 oxide cells both constants were a median 2% above those of a method in VASP, whose static constant erred by about 25% against measured oxides. That one was 1.6 to 1.8 times too high for five of nine films with much La or Zr, and only 0.4 to 0.6 of the four highest measured constants, those of Nb₂O₅, SrTa₂O₆, LaLuO₃ and a bismuth borate.", "electronic_dielectric_constant": 5.42, "static_dielectric_constant": 24.3, "mean_born_charges_e": {"Al": 2.74, "Hf": 4.53, "La": 4.24, "N": -3.18, "O": -2.63, "Y": 3.81}}, "notes_on_the_results": {"remarks": ["1 of the 6 melts showed Bragg peaks at first, and ended amorphous only when cooled again, faster."]}, "run_times": ["r²SCAN+rVV10 relaxation, perturbation theory with a field and Allen–Feldman sums in our DFT code (98 atoms): 758 s on 16 vCPUs (AMD EPYC)."]}